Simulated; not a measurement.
{"formula": "CrCo3", "space_group": "Pmmn", "property": "magnetic ground state among collinear orders", "method": {"name": "r²SCAN", "program": "dft", "known_error": "On metals of V to Ni other than oxides and halides in our tests, it told rightly whether a magnet has a net moment or is an antiferromagnet in 82 of 96, made strong magnets' net moments 14% too large on average, and gave moments to 13 of 22 that have no magnetic order. Its competing phases and elements may have used any of our builds. Put on one zero, their energies agreed within 0.13 meV per atom in nine of ten, but about one magnetic run in fifty ended in another state."}, "notes": ["The moments are spins alone, and a site's is that within a sphere whose radius is about 0.4 of its atom's shortest bond.", "A label such as Co1 counts that element's sites, in the structure's order.", "Moments that are too large can reverse the polarisation's sign, as they do in iron.", "r²SCAN puts the magnetic metals Cr, Fe and Co too low in energy beside many of their compounds, so one that has been made can seem unstable, most of all where that element is among its competing phases.", "In our tests r²SCAN made most magnetic metals' net moments too large, a few by over half. A weak moment can be several times too large, and even a large one may not be real."], "caution": "Some of these results are doubtful; see the notes after them.", "values": {"magnetic_order": "ferrimagnetic", "kind_of_order_is_decided_in_this_method": true, "net_moment_μB_per_formula_unit": 1.59, "magnetisation_T": 0.42, "site_moments_μB": {"Cr": -2.65, "Co1": 1.56, "Co2": 1.61}, "spin_polarisation_at_fermi_level_percent": -33, "list_of_orders": [{"order": "the ground state's order (spins opposed in none of the Co2–Co2 pairs at 2.47 Å, none of the Co1–Co2 pairs at 2.47 Å, all of the Co1–Cr pairs at 2.51 Å and all of the Co2–Cr pairs at 2.51 Å)", "energy_meV_per_magnetic_atom": 0}, {"order": "spins opposed in none of the Co2–Co2 pairs at 2.47 Å, none of the Co1–Co2 pairs at 2.47 Å, half of the Co1–Cr pairs at 2.51 Å and 3/4 of the Co2–Cr pairs at 2.51 Å (2.0 μB on Cr)", "energy_meV_per_magnetic_atom": 71}, {"order": "spins opposed in all of the Co2–Co2 pairs at 2.47 Å, 1/3 of the Co1–Co2 pairs at 2.47 Å, all of the Co1–Cr pairs at 2.51 Å and 3/4 of the Co2–Cr pairs at 2.51 Å", "energy_meV_per_magnetic_atom": 98}]}, "structure": {"origin_choice": 2, "cell": {"a": 4.038, "b": 5.003, "c": 4.392}, "sites": [["Cr", "2a", 0.25, 0.25, 0.1604], ["Co", "2b", 0.25, 0.75, 0.1795], ["Co", "4e", 0.25, 0.0015, 0.6609]], "relaxed_in": "r²SCAN", "starting_structure": "a calculated one from the Alexandria database"}, "ground_state": {"method": "r²SCAN", "program": "dft", "energy_above_hull_meV_per_atom": 157}, "notes_on_the_results": {"notes": ["By their coarse meshes of k-points, the list's energies can be several meV off.", "The polarisation is averaged over about 0.1 eV, and is negative since it favours the minority spin.", "Another structure of this formula, one from the Materials Project in space group P6_3/mmc, lies 17 meV per atom below the crystal.", "Spins are parallel out to 2.49 Å, and opposed in all of the Co2–Cr pairs at 2.51 Å and in all of the Co1–Cr pairs at 2.51 Å.", "This is the lowest state found from 56 collinear starts. The list's distances and energies, per Cr or Co atom, are from rougher runs with fewer k-points, on the structure relaxed from parallel spins. Some spins of a parallel start turned over by themselves, so there is no relaxed parallel state to compare with. The list leaves out further states, from +100 up."]}}